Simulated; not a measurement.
{"formula": "MgCdO2", "space_group": "R-3m", "property": "point defect", "of": {"defect": "In on Cd's site"}, "method": {"name": "r²SCAN supercell at one k-point, searched from several starting structures in PBEsol, corrected for its size, and set against HSE06's band edges", "program": "VASP 6.6.1, with our DFT code for the band edges and the permittivity, and pydefect 0.10.1 for the correction"}, "notes": ["Charges from +1 to −1 were calculated, in a supercell of 72 atoms whose images lie 9.5 Å apart. There, at one mean-value k-point, away from Γ, VASP relaxed nine defect structures with PBEsol, and then, with r²SCAN, the best at each charge that the defect held. A relaxation stops, often at its first step in the second functional, once it is predicted to gain under 4 meV more in the first or 8 meV in the second, and that gain is counted. One that runs out of steps may have up to 50 meV left. The size correction (after Kumagai and Oba) uses a static permittivity of 13.5 to 14.9 by axis.", "The remaining notes are on the crystal's structure and ground state.", "The gap of an oxide of Zn, Cd, In or tetravalent Sn in r²SCAN is often half the real one."], "caution": "Some of these results are doubtful; see the notes after them.", "values": {"host_band_gap_eV": 2.93, "stable_charges": [1, 0], "transition_levels": [{"charges": "+1/0", "above_valence_band_eV": 2.92, "below_conduction_band_eV": 0.02, "kind": "shallow donor"}], "formation_energy_with_fermi_level_at_valence_band_top_eV": {"+1": -2.38, "0": 0.54}, "formation_energy_with_fermi_level_in_mid_gap_eV": -0.91, "growth_for_these_energies": {"favours_the_defect": "most", "chemical_potentials_from_elements_at_0_K_eV": {"In": -0.92, "Cd": 0.0}, "in_equilibrium_with": ["the phases into which the crystal would decompose, in its place", "elemental Cd", "solid CdO from the Materials Project", "solid CdIn₂O₄ from the Materials Project"]}}, "structure": {"cell": {"a": 3.139, "c": 15.717}, "sites": [["Mg", "3a", 0, 0, 0], ["Cd", "3b", 0, 0, 0.5], ["O", "6c", 0, 0, 0.2604]], "relaxed_in": "r²SCAN", "starting_structure": "a calculated one from the Open Quantum Materials Database"}, "ground_state": {"method": "r²SCAN", "program": "our DFT code", "energy_above_hull_meV_per_atom": 59, "magnetic_order": "none"}, "notes_on_the_results": {"notes": ["Aligned by the mean electrostatic potential, HSE06's valence-band top lies 0.76 eV below r²SCAN's, and its conduction-band bottom 0.13 eV above r²SCAN's, whose gap is 2.04 eV with the supercell's settings. Unless it is said below, a deep level stays put while those edges move, so its depth changes by that edge's shift.", "The level (+1/0) is shallow: no deeper state of its electron was found by a search that began in PBEsol, and a hydrogen-like model with a calculated band mass of 0.26 free-electron masses binds it by roughly 0.017 eV.", "At a charge of +1, it has 6 O at 2.21 Å, where Cd had 6 O at 2.34 Å.", "These energies put the crystal 59 meV per atom above its competing phases of other formulas, so it is taken as level with them, which narrows the chemical potentials' range or fixes them.", "At a charge of −1 the extra electrons spread widely from each of the search's usual starting structures that settled in PBEsol, whose conduction band lies too low. So three distorted starting structures were relaxed again at a k-point where that band lies 1.01 eV higher. None gave a settled structure with those electrons localised in the gap. A DX centre isn't ruled out.", "O₂ is taken as no richer than at 1000 K and 1 bar, and all else is at 0 K. With the Fermi level less than 2.38 eV above the valence-band top its energy is below zero, so it would form until it had pushed the Fermi level back. No growth is in equilibrium with so unstable a crystal. Its own atoms' chemical potentials are on average 0.06 eV higher than those that are used, and one element's may be many times that, which would shift the formation energies, but not the levels.", "Only the nearest neighbours are listed, so longer bonds may be left out. HSE06 often makes so wide a gap too narrow, by a few tenths of an eV or, in the widest, by over 2 eV, so levels may lie further from one edge or both than is given, and one just inside the true gap may be missed. The edges' error also passes into the formation energies of charged states, and of those with a shallow or localised carrier."], "on_the_method": {"known_error": "Twenty donors' levels were 0.15 eV from measured ones on average, but the seven deeper than 0.1 eV were 0.4 off and the worst 1.4; formation energies were 0.5 eV off for Schottky and Frenkel pairs, nearly all in halides, and a like calculation of neutral oxygen vacancies was 0.8 eV off."}}, "run_times": {"this_property": ["Our DFT code, r²SCAN single point (4 atoms, 256 k-points): 2 s on 4 vCPUs (Intel Xeon 6975P-C).", "Our DFT code, HSE06 single point with band energies (4 atoms, 256 k-points, bands at 2 k-points): 16 s on 16 vCPUs (AMD EPYC).", "Our DFT code, r²SCAN single point with band energies (4 atoms, 500 k-points, bands at 4 k-points): 9 s on 4 vCPUs (Intel Xeon Platinum 8124M).", "Our DFT code, r²SCAN DFPT Γ-point phonons, permittivity and Born charges with their ground state (4 atoms, 432 k-points, further k-points of its own for the field's response): 20 s on 4 vCPUs (Intel Xeon 6975P-C).", "pydefect, finite-size charge corrections, 8 runs: 2 s each on 4 vCPUs, summing to 16 s.", "Its runs, timed or not, include those on the perfect crystal, and any on an element, but not those behind its hull of competing phases."]}}